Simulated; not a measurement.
{"formula": "FeGe", "space_group": "P2_13", "property": "relaxed structure and ground state", "method": {"name": "r²SCAN", "program": "dft", "in_general": "The crystal is relaxed with density functional theory in a plane-wave PAW code, using r²SCAN, a meta-GGA functional, with spin. DFT starts from a learned potential's guess (PET-MAD or PET-OMat) where that lies near the starting structure, and from the starting structure too where the guess goes far. A few collinear magnetic orders are tried wherever a moment survives, and the relaxation keeps the starting symmetry unless such an order lowers it. All this is at 0 K, for perfectly ordered crystals, without zero-point energy, spin–orbit coupling, a Hubbard U or long-range dispersion forces.", "caveats": ["In our tests r²SCAN made most magnetic metals' net moments too large, a few by over half. A weak moment can be several times too large, and even a large one may not be real.", "r²SCAN puts the magnetic metals Cr, Fe and Co too low in energy beside many of their compounds, so one that has been made can seem unstable, most of all where that element is among its competing phases. In our tests, the formation energies of CoSb, Co₂P, Zr₂Co, HfCo₂, FeGe, FeSi and Cr₃Si lay about 0.1 to 0.2 eV per atom above measured ones, but those of Pt's alloys with Cr or Fe (CrPt₃, FePt, FePt₃ and Fe₃Pt) lay about as far below."]}, "notes": ["r²SCAN puts the magnetic metals Cr, Fe and Co too low in energy beside many of their compounds, so one that has been made can seem unstable, most of all where that element is among its competing phases. In our tests, the formation energies of CoSb, Co₂P, Zr₂Co, HfCo₂, FeGe, FeSi and Cr₃Si lay about 0.1 to 0.2 eV per atom above measured ones, but those of Pt's alloys with Cr or Fe (CrPt₃, FePt, FePt₃ and Fe₃Pt) lay about as far below.", "In our tests r²SCAN made most magnetic metals' net moments too large, a few by over half. A weak moment can be several times too large, and even a large one may not be real."], "structure": {"cell": {"a": 4.723}, "sites": [["Fe", "4a", 0.1146, 0.1146, 0.1146], ["Ge", "4a", 0.4074, 0.4074, 0.4074]], "relaxed_in": "r²SCAN", "starting_structure": "a measured one from the Crystallography Open Database", "before_relaxation": {"space_group": "P2_13", "cell": {"a": 4.689}, "sites": [["Fe", "4a", 0.115, 0.115, 0.115], ["Ge", "4a", 0.408, 0.408, 0.408]]}}, "values": {"volume_Å3_per_atom": 13.17, "density_g_per_cm3": 8.1, "formation_energy_eV_per_atom": 0.113, "cohesive_energy_eV_per_atom": 4.16, "band_gap_eV": 0.0, "magnetic_order": "antiferromagnetic", "net_spin_moment_μB_per_formula_unit": 0.0, "largest_atomic_spin_moment_μB": 2.26}, "measured": ["Measured at an unlisted temperature: a = 4.689 Å (Lebech et al., Journal of Physics: Condensed Matter 1, 6105, 1989; COD 1524803). The relaxed volume is 2.2% larger. In the measured cell, the relaxed fractional coordinates put every atom within 0.01 Å of its measured place."], "notes_on_the_results": {"notes": ["Relaxed FeGe: space group P2_13, 8 atoms in the primitive cell, 13.17 Å³ per atom, 8.10 g/cm³", "Neighbours: Fe has 7 Ge (1 at 2.39, 3 at 2.46 and 3 at 2.65 Å) and 6 Fe at 2.90 Å. Ge has 7 Fe (1 at 2.39, 3 at 2.46 and 3 at 2.65 Å). The shortest Ge–Ge distance is 2.92 Å.", "Formation energy: 0.113 eV per atom, from ferromagnetic bcc Fe (space group Im-3m) and Ge (space group Fd-3m).", "Magnetism: antiferromagnetic, with no net moment. Spins are opposed in 2/3 of the Fe–Fe pairs at 2.90 Å. The spins form alternating (100) layers, 1.1 to 1.3 Å apart. The moments within atomic spheres, whose radii are about 0.4 of each atom's shortest bond and so grow with it, are Fe ±2.26 μB.", "This is the lowest state found from 15 collinear starts. On the structure relaxed from parallel spins, rougher runs with fewer k-points give the states these energies in meV per Fe, by the share of Fe–Fe pairs that are opposed: parallel, 0; 1/3 at 2.89 Å, 2/3 at 4.32 Å and 1/3 at 4.51 Å, +8.3; 1/3 at 2.89 Å, 1/3 at 4.32 Å and 2/3 at 4.51 Å, +11.7; this order (2/3 at 2.89 Å, 2/3 at 4.32 Å and 2/3 at 4.51 Å), +15.5. With each relaxed and with the full k-points, this state lies 16.3 meV per Fe below parallel spins. The list leaves out further states, from +19.2 up.", "This order strains the crystal by up to 1.7% and shifts atoms by up to 0.09 Å, which is averaged out in the structure above.", "Band gap (r²SCAN): none, so it is a metal. The density of states at the Fermi level, averaged over about 0.1 eV, is 0.30 per eV per atom."]}, "run_times": {"this_calculation": ["r²SCAN single point, 8 runs (8 atoms): from 7 s to 35 s (both of those: 250 k-points, spin-polarised, light settings) on 4 vCPUs, summing to 2.2 min.", "r²SCAN single point, 15 runs (spin-polarised): from 10 s (8 atoms, 432 k-points, light settings) to 42 s (16 atoms, 432 k-points) on 16 vCPUs, summing to 5.1 min.", "r²SCAN relaxation, 5 runs (spin-polarised): from 13 s (8 atoms, 432 k-points, 7 steps) to 70 s (16 atoms, 180 k-points, 8 steps) on 16 vCPUs (AMD EPYC), summing to 3.5 min.", "r²SCAN single point with band energies, 5 runs (8 atoms, 864 k-points, spin-polarised): from 23 s (bands at 10 k-points) to 59 s (bands at 980 k-points) on 16 vCPUs (AMD EPYC), summing to 3.6 min.", "Together these used 3.4 vCPU-hours."]}}